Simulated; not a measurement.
{"formula": "KAg2SbS4", "space_group": "I-42m", "property": "the gap and the moments in a hybrid functional", "method": {"name": "a hybrid functional, starting from the crystal as relaxed in r²SCAN+rVV10", "program": "dft", "settings": {"hybrid": "r2SCANh"}, "run_in": "r²SCANh", "as_run": ["The DFT code calculated the crystal as relaxed in r²SCAN+rVV10, with no atom moved, in r²SCANh, which has 10% exact exchange at every range, with the rest of exchange and correlation from r²SCAN."], "in_general": "Bands and any moments are made self-consistent in the hybrid from the ground state's magnetic order, with atoms held and without spin–orbit coupling. The less a crystal screens, the more exact exchange it needs. In our tests against 125 nonmagnetic solids' measured gaps, HSE06 was mostly nearer where PBE0 gave under 5 eV, which averaged 0.5 too wide. PBE0 was nearer above. Beyond 6.5 eV both fell short. The DFT code gives the levels and the moments, and our own scripts find the band edges among them."}, "notes": ["The DFT code calculated the crystal as relaxed in r²SCAN+rVV10, with no atom moved, in r²SCANh, which has 10% exact exchange at every range, with the rest of exchange and correlation from r²SCAN."], "structure": {"cell": {"a": 6.865, "c": 8.349}, "sites": [["K", "2a", 0, 0, 0], ["Ag", "4d", 0, 0.5, 0.25], ["Sb", "2b", 0, 0, 0.5], ["S", "8i", 0.1996, 0.1996, 0.3409]], "relaxed_in": "r²SCAN+rVV10", "starting_structure": "a measured one from the Crystallography Open Database"}, "values": {"band_gap_by_r²SCANh_in_eV": 1.23}, "notes_on_the_results": {"notes": ["Band gap (r²SCANh): 1.23 eV, indirect, from the zone-boundary point k = (0, 0, 1) to Γ. The least direct gap is 1.98 eV, at the zone-boundary point k = (0, 0, 1). r²SCAN+rVV10's own gap is 0.59 eV, and its least direct gap is 1.34 eV. Here k is in the reciprocal axes of the conventional cell."]}, "run_times": {"this_calculation": ["r²SCANh single point (8 atoms, 5×5×5 k-mesh): 16 s on 16 vCPUs (AMD EPYC).", "r²SCANh single point with band energies (8 atoms, 5×5×5 k-mesh, bands at 2 k-points): 33 s on 16 vCPUs (AMD EPYC).", "Together these used 13 vCPU-minutes."]}}